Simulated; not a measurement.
{"formula": "Sr4Ta2O9", "space_group": "P6_3/m", "property": "point defect", "of": {"defect": "Li on Sr's site", "site": ["Sr", "4f", "1/3", "2/3", 0.1375]}, "method": {"name": "HSE06 supercell at one k-point, with the atoms held where r²SCAN left them after a search in PBEsol, and corrected for its size", "program": "VASP 6.6.1, with our DFT code for the band gap and the permittivities, and pydefect 0.10.1 for the correction"}, "notes": ["This Li has no valence electron left to give once the defect's charge is −1, so at +1 the further holes are on the host's atoms. Only the nearest neighbours are listed, so longer bonds may be left out.", "In such a compound of Ta, HSE06's gap may be too wide as well as too narrow, and the levels' depths err with it.", "The remaining notes are on the crystal's structure and ground state.", "In a wide-gap oxide of Ti, V, Nb, Ta, Mo or W, the gap in r²SCAN is typically 0 to 15% below the measured edge of absorption, by our tests."], "caution": "Some of these results are doubtful; see the notes after them.", "structure": {"cell": {"a": 5.885, "c": 15.69}, "sites": [["Sr", "2a", 0, 0, 0.25], ["Sr", "2b", 0, 0, 0], ["Sr", "4f", "1/3", "2/3", 0.1375], ["Ta", "4f", "1/3", "2/3", 0.6548], ["O", "6h", 0.4495, 0.04, 0.25], ["O", "12i", 0.0823, 0.3506, 0.6029]], "relaxed_in": "r²SCAN", "starting_structure": "a calculated one from the Alexandria database"}, "values": {"host_band_gap_eV": 5.89, "stable_charges": [1, -1], "transition_levels": [{"charges": "+1/-1", "above_valence_band_eV": 1.2, "below_conduction_band_eV": 4.69}]}, "ground_state": {"method": "r²SCAN", "program": "our DFT code", "energy_above_hull_meV_per_atom": 7, "magnetic_order": "none"}, "notes_on_the_results": {"notes": ["Charges from +1 to −1 were calculated, in a supercell of 90 atoms whose images lie 10.2 Å apart. There, at one mean-value k-point, away from Γ, VASP relaxed 13 defect structures with PBEsol, and then, with r²SCAN, the best at each charge that the defect held. A relaxation stops, often at its first step in the second functional, once it is predicted to gain under 4 meV more in the first or 8 meV in the second, and that gain is counted. One that runs out of steps may have up to 50 meV left. The size correction (after Kumagai and Oba) uses a static permittivity of 15 to 24 by axis. Of three sites it is on the one that is lowest at a charge of −1, by 0.44 and 0.59 eV in PBEsol. Its other charges were started only there, and on another site its levels may differ.", "VASP then ran HSE06 on three of the defect's structures and on the perfect cell, with the atoms held. Those are the states that were stable in r²SCAN or might become so, and the hybrid hasn't tested any other charge. The valence-band top is the perfect cell's highest level, moved by r²SCAN's step from its k-point to the true top, and the gap of 5.9 eV is HSE06's by our DFT code. These values leave out spin–orbit coupling, which narrows the ground state's gap by 0.03 eV.", "As the Fermi level rises through the gap, the defect's charge goes from +1 to −1. (+1/−1) lies 1.20 eV above the valence-band top and 4.69 eV below the conduction-band bottom. It takes more than one electron at once (negative U), and there the charge 0 lies 0.25 eV higher.", "Counting from the valence-band top, the study from r²SCAN's energies, in the same gap, has (+1/−1) at 1.13 eV.", "At a charge of −1, it has 3 O at 2.02 to 2.17 Å, where Sr had 6 O at 2.46 to 2.63 Å (of which 3 O are now 2.87 to 3.21 Å away), and lies 0.6 Å off the site. At a charge of +1, it has 5 O at 2.11 to 2.68 Å, where Sr had 6 O at 2.46 to 2.63 Å (of which 1 O is now 2.92 Å away), and lies 0.5 Å off the site, and one O atom has moved 1.3 Å towards the defect's site, and two O have formed a bond of 1.51 Å.", "At a charge of +1, HSE06 leaves a force of 1.0 eV/Å, net of any in the perfect cell, on an atom, so that state might gain up to some tenths of an eV by relaxing.", "The remaining notes are on the crystal's structure and ground state.", "The crystal lies 7 meV per atom above another structure of this formula, one from Alexandria in space group P2_1/c."], "on_the_method": {"known_error": "Only two deep acceptors' levels were checked, which were 0.06 and 0.13 eV deeper than measured."}}, "run_times": {"this_property": ["Our DFT code, HSE06 single point with band energies (30 atoms, 32 k-points, bands at 2 k-points): 2.7 min on 16 vCPUs (AMD EPYC).", "Our DFT code, r²SCAN single point with band energies (30 atoms, 50 k-points, bands at 4 k-points): 17 s on 4 vCPUs (AMD EPYC).", "Our DFT code, r²SCAN DFPT Γ-point phonons, permittivity and Born charges with their ground state (30 atoms, 32 k-points, further k-points of its own for the field's response): 62 s on 16 vCPUs (AMD EPYC).", "pydefect, finite-size charge corrections, 13 runs: 2 to 3 s each on 4 vCPUs (AMD EPYC), summing to 32 s.", "Its runs, timed or not, include those on the perfect crystal, and the semilocal search for the defect's structures."]}}